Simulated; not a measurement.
{"material": "Sr(001) on NbC(001) (rock salt structure)", "family": "metal films on conducting carbides and nitrides", "design": {"metal": "Sr(001)", "substrate": "NbC(001)"}, "interface": "Sr(001) on NbC(001) (rock salt structure)", "metal_structure": "fcc", "model": "A clean film on a clean face, at 0 K. It is strained to a common cell with at least six of its atoms to a layer, and never to a smaller one or a multiple of that, even where the two lattices match, so it usually meets the face at many different sites. The work of adhesion is the work to part them, or twice the metal's surface energy if that is less. The contact angle follows from it by the Young–Dupré equation.", "method": "r²SCAN+rVV10 with PAW at 450 eV, in the DFT code. The learned potential PET-MAD searched for the face's reconstruction and the film's placing, and DFT relaxed the lowest that it found, with the ceramic's lower half held and the film's outer layers rigid. There is no dipole correction. Each material's crystal and surface energy, and an insulator's band edges, were calculated once beforehand, and aren't among this design's timed runs.", "check_against_measurements": {"summary": "The work of adhesion was compared with published wetting, mostly read at second hand (Samsonov 1980, Xiao 1996, Nicholas 1998, Frage 2002, and others). Nearly all is of liquid drops, whose works were divided by 0.78, the median ratio of the liquids' measured tensions to the calculated surface energies. Only six pairs on these crystals were scored, too few for a verdict. Changes between Ag, Cu, Co and Ni on TiN were 0.89 J/m² off, against 1.68 for predicting none. The one change of substrate was 2.7 J/m² off, against a single doubtful angle for Co on ZrN, so the least change is supported only for a change of metal. On TiN and TiC, Ag, Cu, Co and Sn came out 0.5 to 1.2 J/m² too high. Pairs that reacted in the laboratory or were disputed were left out, though some are allowed here, such as Co on TiC. The angle was not scored, and the height is unchecked. Those six are all on the rock salt structure. Two that were found later, Cu on Mo₂C and Ag on Ti₂SnC, were missed by 0.1 and 0.2 J/m². The second was calculated to wet fully, so its value is just twice silver's surface energy. The other structures are unchecked, as are films of Sb, Bi and compounds.", "properties": {"work of adhesion": {"bar": "missed, with an error in a change of 1.30 J/m² where at most 0.45 was allowed, on 4 independent changes where 8 were needed", "least_change_taken_as_resolved": "1.5 J/m²"}}}, "work_of_adhesion_J_per_m2": 0.84, "work_to_part_J_per_m2": 1.3, "work_to_part_before_sides_relax_J_per_m2": 1.35, "work_to_part_by_PET_MAD_J_per_m2": 1.12, "given_back_as_sides_relax_J_per_m2": {"film": 0.04, "ceramic": 0.01}, "contact_angle_degrees": 0, "metal_surface_energy_J_per_m2": 0.42, "ceramic_surface_energy_mean_of_both_faces_J_per_m2": 1.97, "first_layer_above_highest_ceramic_atom_angstrom": 2.7, "first_layer_to_nearest_ceramic_atom": {"Sr–Nb": {"least_angstrom": 3.34, "mean_angstrom": 3.49, "film_atoms": 7, "film_atoms_near_the_least": 7, "near_means_within_angstrom": 0.35}, "Sr–C": {"least_angstrom": 2.71, "mean_angstrom": 2.74, "film_atoms": 7, "film_atoms_near_the_least": 7, "near_means_within_angstrom": 0.35}}, "in_the_top_angstrom_of_a_cell_of_the_bare_face": "1 C and 1 Nb", "area_angstrom2": 130.2, "film_principal_strains": [0.0595, -0.0459], "angle_as_laid_between_film_shortest_in_plane_bond_and_face_shortest_repeat_degrees": 40.6, "k_mesh": [6, 1, 1], "structure_relaxed_by_PET_MAD": {"cell_angstrom": [[3.165, 3.165, 0.0], [-18.987, 22.152, 0.0], [0.0, 0.0, 29.843]], "elements": ["Nb", "Nb", "Nb", "Nb", "Nb", "Nb", "Nb", "Nb", "Nb", "Nb", "Nb", "Nb", "Nb", "C", "C", "C", "C", "C", "C", "C", "C", "C", "C", "C", "C", "C", "Nb", "Nb", "Nb", "Nb", "Nb", "Nb", "Nb", "Nb", "Nb", "Nb", "Nb", "Nb", "Nb", "C", "C", "C", "C", "C", "C", "C", "C", "C", "C", "C", "C", "C", "Nb", "Nb", "Nb", "Nb", "Nb", "Nb", "Nb", "Nb", "Nb", "Nb", "Nb", "Nb", "Nb", "C", "C", "C", "C", "C", "C", "C", "C", "C", "C", "C", "C", "C", "Nb", "Nb", "Nb", "Nb", "Nb", "Nb", "Nb", "Nb", "Nb", "Nb", "Nb", "Nb", "Nb", "C", "C", "C", "C", "C", "C", "C", "C", "C", "C", "C", "C", "C", "Sr", "Sr", "Sr", "Sr", "Sr", "Sr", "Sr", "Sr", "Sr", "Sr", "Sr", "Sr", "Sr", "Sr", "Sr", "Sr", "Sr", "Sr", "Sr", "Sr", "Sr", "Sr", "Sr", "Sr", "Sr", "Sr", "Sr", "Sr"], "positions_angstrom": [[-14.241, 20.569, 5.676], [-17.405, 20.569, 5.676], [-11.076, 17.405, 5.676], [-14.241, 17.405, 5.676], [-7.912, 14.24, 5.676], [-11.076, 14.24, 5.676], [-4.747, 11.076, 5.676], [-7.912, 11.076, 5.676], [-1.583, 7.911, 5.676], [-4.747, 7.911, 5.676], [1.582, 1.582, 5.676], [1.582, 4.746, 5.676], [-1.583, 4.746, 5.676], [-15.823, 22.151, 5.5], [3.164, 3.163, 5.5], [-12.659, 18.986, 5.5], [-15.823, 18.986, 5.5], [-9.494, 15.822, 5.5], [-12.659, 15.822, 5.5], [-6.33, 12.657, 5.5], [-9.494, 12.657, 5.5], [-3.165, 9.492, 5.5], [-6.33, 9.492, 5.5], [-0.001, 3.163, 5.5], [-0.001, 6.328, 5.5], [-3.165, 6.328, 5.5], [-15.823, 18.987, 7.774], [-15.823, 22.152, 7.774], [-12.658, 15.823, 7.774], [-12.658, 18.987, 7.774], [-9.494, 12.658, 7.774], [-9.494, 15.823, 7.774], [-6.329, 9.494, 7.774], [-6.329, 12.658, 7.774], [-3.164, 6.329, 7.774], [-3.164, 9.494, 7.774], [0.0, 0.0, 7.774], [-0.0, 3.164, 7.774], [-0.0, 6.329, 7.774], [-14.24, 20.569, 7.774], [-17.405, 20.569, 7.774], [-11.076, 17.405, 7.774], [-14.24, 17.405, 7.774], [-7.911, 14.24, 7.774], [-11.076, 14.24, 7.774], [-4.747, 11.076, 7.774], [-7.911, 11.076, 7.774], [-1.582, 7.911, 7.774], [-4.747, 7.911, 7.774], [1.582, 1.582, 7.774], [1.582, 4.747, 7.774], [-1.582, 4.747, 7.774], [-14.239, 20.569, 9.945], [-17.404, 20.557, 9.964], [-11.075, 17.407, 9.945], [-14.239, 17.403, 9.964], [-7.91, 14.242, 9.946], [-11.075, 14.249, 9.964], [-4.742, 11.071, 9.948], [-7.913, 11.095, 9.965], [-1.59, 7.906, 9.98], [-4.739, 7.915, 9.98], [1.582, 1.583, 9.946], [1.586, 4.724, 9.964], [-1.586, 4.752, 9.948], [-15.827, 22.143, 10.032], [0.008, -0.011, 10.028], [-12.658, 18.984, 10.032], [-15.819, 18.982, 10.03], [-9.49, 15.825, 10.032], [-12.658, 15.823, 10.03], [-6.321, 12.662, 10.03], [-9.498, 12.664, 10.028], [-3.16, 9.495, 10.043], [-6.333, 9.497, 10.023], [-0.01, 3.154, 10.03], [0.006, 6.32, 10.023], [-3.17, 6.321, 10.043], [-15.82, 18.979, 12.1], [-15.83, 22.138, 12.103], [-12.663, 15.827, 12.1], [-12.66, 18.985, 12.104], [-9.506, 12.672, 12.099], [-9.491, 15.832, 12.103], [-6.348, 9.513, 12.088], [-6.321, 12.674, 12.101], [-3.167, 6.308, 12.126], [-3.168, 9.508, 12.127], [-18.978, 22.133, 12.098], [-0.014, 3.144, 12.099], [0.015, 6.305, 12.087], [-14.243, 20.563, 12.373], [-17.407, 20.554, 12.376], [-11.079, 17.408, 12.372], [-14.244, 17.403, 12.379], [-7.916, 14.251, 12.373], [-11.082, 14.251, 12.377], [-4.753, 11.084, 12.371], [-7.916, 11.093, 12.377], [-1.583, 7.894, 12.384], [-4.755, 7.922, 12.384], [-17.407, 23.72, 12.373], [1.578, 4.725, 12.375], [-1.583, 4.734, 12.37], [-20.856, 33.801, 15.022], [-17.132, 32.614, 15.016], [-17.366, 26.422, 15.02], [-14.236, 23.504, 15.026], [-11.085, 20.55, 15.029], [-7.943, 17.582, 15.027], [-23.799, 36.813, 15.023], [-23.868, 34.096, 18.222], [-20.583, 31.609, 18.399], [-17.298, 29.124, 18.223], [-14.217, 26.326, 18.198], [-11.085, 23.518, 18.188], [-7.932, 20.715, 18.186], [-7.96, 14.744, 18.197], [-20.587, 34.547, 21.31], [-17.422, 31.835, 21.31], [-17.422, 25.958, 21.31], [-14.258, 23.246, 21.31], [-11.093, 20.533, 21.31], [-7.929, 17.821, 21.31], [-23.752, 37.26, 21.31], [-23.752, 34.321, 24.343], [-20.587, 31.609, 24.343], [-17.422, 28.896, 24.343], [-14.258, 26.184, 24.343], [-11.093, 23.472, 24.343], [-7.929, 20.759, 24.343], [-7.929, 14.882, 24.343]]}, "structure_relaxed_by_DFT": {"cell_angstrom": [[3.165, 3.165, 0.0], [-18.987, 22.152, 0.0], [0.0, 0.0, 29.843]], "elements": ["Nb", "Nb", "Nb", "Nb", "Nb", "Nb", "Nb", "Nb", "Nb", "Nb", "Nb", "Nb", "Nb", "C", "C", "C", "C", "C", "C", "C", "C", "C", "C", "C", "C", "C", "Nb", "Nb", "Nb", "Nb", "Nb", "Nb", "Nb", "Nb", "Nb", "Nb", "Nb", "Nb", "Nb", "C", "C", "C", "C", "C", "C", "C", "C", "C", "C", "C", "C", "C", "Nb", "Nb", "Nb", "Nb", "Nb", "Nb", "Nb", "Nb", "Nb", "Nb", "Nb", "Nb", "Nb", "C", "C", "C", "C", "C", "C", "C", "C", "C", "C", "C", "C", "C", "Nb", "Nb", "Nb", "Nb", "Nb", "Nb", "Nb", "Nb", "Nb", "Nb", "Nb", "Nb", "Nb", "C", "C", "C", "C", "C", "C", "C", "C", "C", "C", "C", "C", "C", "Sr", "Sr", "Sr", "Sr", "Sr", "Sr", "Sr", "Sr", "Sr", "Sr", "Sr", "Sr", "Sr", "Sr", "Sr", "Sr", "Sr", "Sr", "Sr", "Sr", "Sr", "Sr", "Sr", "Sr", "Sr", "Sr", "Sr", "Sr"], "positions_angstrom": [[-14.241, 20.569, 5.676], [-17.405, 20.569, 5.676], [-11.076, 17.405, 5.676], [-14.241, 17.405, 5.676], [-7.912, 14.24, 5.676], [-11.076, 14.24, 5.676], [-4.747, 11.076, 5.676], [-7.912, 11.076, 5.676], [-1.583, 7.911, 5.676], [-4.747, 7.911, 5.676], [1.582, 1.582, 5.676], [1.582, 4.746, 5.676], [-1.583, 4.746, 5.676], [-15.823, 22.151, 5.5], [3.164, 3.163, 5.5], [-12.659, 18.986, 5.5], [-15.823, 18.986, 5.5], [-9.494, 15.822, 5.5], [-12.659, 15.822, 5.5], [-6.33, 12.657, 5.5], [-9.494, 12.657, 5.5], [-3.165, 9.492, 5.5], [-6.33, 9.492, 5.5], [-0.001, 3.163, 5.5], [-0.001, 6.328, 5.5], [-3.165, 6.328, 5.5], [-15.823, 18.987, 7.774], [-15.823, 22.152, 7.774], [-12.658, 15.823, 7.774], [-12.658, 18.987, 7.774], [-9.494, 12.658, 7.774], [-9.494, 15.823, 7.774], [-6.329, 9.494, 7.774], [-6.329, 12.658, 7.774], [-3.164, 6.329, 7.774], [-3.164, 9.494, 7.774], [0.0, 0.0, 7.774], [0.0, 3.164, 7.774], [0.0, 6.329, 7.774], [-14.24, 20.569, 7.774], [-17.405, 20.569, 7.774], [-11.076, 17.405, 7.774], [-14.24, 17.405, 7.774], [-7.911, 14.24, 7.774], [-11.076, 14.24, 7.774], [-4.747, 11.076, 7.774], [-7.911, 11.076, 7.774], [-1.582, 7.911, 7.774], [-4.747, 7.911, 7.774], [1.582, 1.582, 7.774], [1.582, 4.747, 7.774], [-1.582, 4.747, 7.774], [-14.239, 20.568, 9.935], [-17.406, 20.566, 9.944], [-11.078, 17.405, 9.935], [-14.241, 17.405, 9.944], [-7.916, 14.24, 9.936], [-11.077, 14.245, 9.944], [-4.748, 11.07, 9.932], [-7.913, 11.088, 9.941], [-1.591, 7.908, 9.952], [-4.74, 7.913, 9.952], [1.585, 1.581, 9.935], [1.583, 4.735, 9.941], [-1.583, 4.751, 9.932], [-15.822, 22.147, 10.055], [0.002, -0.003, 10.05], [-12.658, 18.987, 10.055], [-15.823, 18.987, 10.052], [-9.494, 15.826, 10.055], [-12.66, 15.823, 10.052], [-6.327, 12.665, 10.053], [-9.498, 12.66, 10.05], [-3.164, 9.5, 10.066], [-6.333, 9.494, 10.046], [-0.002, 3.158, 10.053], [0.002, 6.328, 10.045], [-3.167, 6.322, 10.066], [-15.819, 18.985, 12.107], [-15.827, 22.146, 12.111], [-12.662, 15.825, 12.107], [-12.659, 18.987, 12.112], [-9.504, 12.664, 12.104], [-9.49, 15.827, 12.111], [-6.345, 9.505, 12.095], [-6.321, 12.669, 12.108], [-3.169, 6.316, 12.133], [-3.162, 9.504, 12.133], [-18.977, 22.145, 12.104], [-0.01, 3.152, 12.107], [0.015, 6.317, 12.095], [-14.24, 20.569, 12.305], [-17.403, 20.563, 12.31], [-11.077, 17.405, 12.305], [-14.241, 17.405, 12.31], [-7.913, 14.24, 12.307], [-11.079, 14.246, 12.31], [-4.746, 11.073, 12.31], [-7.914, 11.088, 12.31], [-1.574, 7.896, 12.314], [-4.757, 7.925, 12.314], [-17.404, 23.734, 12.308], [1.584, 4.733, 12.31], [-1.584, 4.749, 12.31], [-20.85, 33.845, 15.012], [-17.135, 32.579, 15.01], [-17.361, 26.395, 15.012], [-14.232, 23.494, 15.018], [-11.082, 20.557, 15.021], [-7.93, 17.62, 15.019], [-23.789, 36.866, 15.012], [-23.885, 34.085, 18.195], [-20.582, 31.622, 18.373], [-17.273, 29.166, 18.194], [-14.23, 26.312, 18.199], [-11.078, 23.531, 18.195], [-7.928, 20.734, 18.195], [-7.942, 14.786, 18.199], [-20.582, 34.561, 21.276], [-17.417, 31.848, 21.276], [-17.417, 25.971, 21.276], [-14.253, 23.259, 21.276], [-11.088, 20.546, 21.276], [-7.924, 17.834, 21.276], [-23.746, 37.273, 21.276], [-23.746, 34.335, 24.309], [-20.582, 31.622, 24.309], [-17.417, 28.91, 24.309], [-14.253, 26.197, 24.309], [-11.088, 23.485, 24.309], [-7.924, 20.772, 24.309], [-7.924, 14.895, 24.309]]}, "work_of_adhesion_is_capped": "The calculated work to part is larger than the metal's own work of cohesion, so the work of adhesion is the latter. The work to part is the interface's, and a margin of under about 0.1 J/m² doesn't settle which would break first.", "run_times": ["search of a film's placings with PET-MAD (132 atoms): 131 s on 16 vCPUs (AMD EPYC).", "r²SCAN+rVV10 relaxation of a slab, 5 runs (28 to 132 atoms): 33 to 459 s each on 16 vCPUs (AMD EPYC, Intel Xeon)."]}